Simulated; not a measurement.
{"formula": "BeSe", "space_group": "F-43m", "property": "dielectric response", "method": {"name": "r²SCAN perturbation theory, at 0 K", "program": "dft", "known_error": "In our tests against measurements, in r²SCAN, electronic permittivities of main-group and closed-shell compounds were typically 4% too high (65 crystals), and static ones under 20 were 4% off (85, mostly measured at room temperature)."}, "notes": ["The indices and the reflectance, at normal incidence, hold well below the gap and above the vibrations, and the polarisability is by Clausius and Mossotti's relation.", "The listed frequencies are harmonic, at Γ and transverse, with each degenerate set given once. Stability away from Γ wasn't calculated.", "The static permittivity is for a cell that keeps its shape, so it leaves out any part from a piezoelectric strain.", "The remaining notes are on the crystal's structure and ground state.", "The gap in r²SCAN is typically 20 to 30% too narrow, by our tests."], "structure": {"cell": {"a": 5.163}, "sites": [["Be", "4a", 0, 0, 0], ["Se", "4c", 0.25, 0.25, 0.25]], "relaxed_in": "r²SCAN", "starting_structure": "a calculated one from the Materials Project"}, "values": {"static_permittivity": 7.47, "electronic_permittivity": 5.57, "ionic_permittivity": 1.9, "refractive_index": 2.36, "principal_refractive_indices": [2.36, 2.36, 2.36], "birefringence": 0.0, "reflectance_below_the_gap": 0.164, "electronic_polarisability_Å3_per_formula_unit": 4.96, "static_permittivity_tensor": [[7.47, 0, 0], [0, 7.47, 0], [0, 0, 7.47]], "electronic_permittivity_tensor": [[5.57, 0, 0], [0, 5.57, 0], [0, 0, 5.57]], "born_charges_e": [{"site": "Be", "mean": 1.63}, {"site": "Se", "mean": -1.63}], "infrared_active_frequencies_cm-1": [496], "permittivity_that_each_adds": [1.9], "other_optical_frequencies_cm-1": [], "highest_polar_longitudinal_frequency_cm-1": 574}, "measured": ["The measured highest Raman-active phonon that isn't an LO mode is 501 cm⁻¹, by Raman spectroscopy, on a film (Pages et al., Applied Physics Letters, 2000).", "A measured frequency includes anharmonicity, which a harmonic one leaves out, and a mode that the measurement doesn't see can lie higher.", "Measured: electronic permittivity 6.1."], "ground_state": {"method": "r²SCAN", "program": "dft", "energy_above_hull_meV_per_atom": 0, "magnetic_order": "none"}, "notes_on_the_results": {"notes": ["The ions' part of the static permittivity comes from the vibration at 496 cm⁻¹, whose kinetic energy is 90% Be and 10% Se."]}, "run_times": {"this_property": ["r²SCAN DFPT Γ-point phonons, permittivity and Born charges with their ground state (2 atoms, 7×7×7 k-mesh, 8×8×8 k-mesh for the field's response in a reduced basis): 15 s on 4 vCPUs (AMD EPYC)."]}}